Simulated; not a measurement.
{"formula": "ScZr2Zn5", "space_group": "I4/mmm", "property": "relaxed structure and formation energy", "method": {"name": "r²SCAN", "program": "dft", "known_error": "On alloys and other crystals with few anions or none in our tests, it missed measured formation enthalpies by 0.05 eV per atom and volumes by 1.5% on average. Its competing phases and elements may have used any of our builds. Put on one zero, their energies agreed within 0.13 meV per atom in nine of ten, but about one magnetic run in fifty ended in another state."}, "notes": ["A learned potential took the relaxation's first steps, and DFT finished it. No distortion of lower symmetry was looked for, except any that an order of spins or orbitals brings, so the crystal may be unstable against one.", "The hull is built from a list of measured and predicted phases of these elements, in the same method. Most of those were relaxed by a learned potential and then loosely by DFT, which in a few left the potential's cell as it was.", "In our tests the cohesive energies of 22 transition metals missed by 0.4 eV per atom on average, and a compound carries its elements' errors in proportion.", "The states at the Fermi level are averaged over about 0.1 eV.", "A label such as Zn1 counts that element's sites, in the structure's order.", "The formation energy is relative to hcp Sc (ferromagnetic in r²SCAN, unlike the real metal; the moments lower that metal by about 40 meV per Sc atom), ω-Zr (lower in r²SCAN than its usual form) and hcp Zn.", "Our list of phases has no other structure of this formula, so none was compared."], "values": {"formation_energy_eV_per_atom": -0.319, "energy_above_hull_meV_per_atom": 64, "cohesive_energy_eV_per_atom": 3.16, "band_gap_eV": 0.0, "states_at_fermi_level_per_eV_per_atom": 0.46, "unenhanced_sommerfeld_coefficient_mJ_per_K2_per_mol_of_atoms": 1.08, "density_g_per_cm3": 6.76, "volume_Å3_per_atom": 17.02, "magnetic_order": "none", "dimensions_of_bonding": 3, "is_polar": false, "nearest_neighbours_Å": {"Sc–Zn": 2.73, "Zn–Zn": 2.73, "Zr–Zn": 2.81}, "neighbours": {"Sc": "12 Zn (8 at 2.73 and 4 at 3.16 Å) and 2 Zr at 3.55 Å", "Zr": "9 Zn (4 at 2.81, 4 at 2.98 and 1 at 3.27 Å), 4 Zr at 3.17 Å and 1 Sc at 3.55 Å", "Zn1": "8 Zn at 2.73 Å and 4 Sc at 3.16 Å", "Zn2": "2 Sc at 2.73 Å, 7 Zn (2 at 2.73, 1 at 3.14 and 4 at 3.16 Å) and 4 Zr (2 at 2.81 and 2 at 2.98 Å)"}, "lowest_mixture_of_other_formulas": [{"formula": "ZrZn2", "space_group": "Fd-3m", "share_of_atoms": 0.75, "formation_energy_eV_per_atom": -0.374, "structure_is_from": "the Materials Project"}, {"formula": "ScZn", "space_group": "Pm-3m", "share_of_atoms": 0.25, "formation_energy_eV_per_atom": -0.407, "structure_is_from": "the Materials Project"}], "energy_above_that_mixture_meV_per_atom": 64}, "structure": {"cell": {"a": 4.468, "c": 13.642}, "sites": [["Sc", "2a", 0, 0, 0], ["Zr", "4e", 0, 0, 0.2602], ["Zn", "2b", 0, 0, 0.5], ["Zn", "8g", 0, 0.5, 0.1151]], "relaxed_in": "r²SCAN", "before_relaxation": {"source": "a calculated one from the Alexandria database", "space_group": "I4/mmm", "cell": {"a": 4.506, "c": 13.759}, "sites": [["Sc", "2a", 0, 0, 0], ["Zr", "4e", 0, 0, 0.2593], ["Zn", "2b", 0, 0, 0.5], ["Zn", "8g", 0, 0.5, 0.1159]]}}, "notes_on_the_results": {"notes": ["No lower state came from starting with parallel or opposed spins. The first, coarse run had moments, which died in the relaxation."]}, "run_times": {"relaxation_and_ground_state": ["The learned potential PET-MAD, first guess at the structure, which DFT may not use (8 atoms): 12 s on 4 vCPUs (AMD EPYC).", "r²SCAN single point, 11 runs: from 7 s (8 atoms, 243 k-points, light settings) to 30 s (16 atoms, 128 k-points, spin-polarised, light settings) on 4 vCPUs (AMD EPYC), summing to 2.4 min.", "r²SCAN single point, 2 runs (16 atoms, spin-polarised, light settings): 12 s (128 k-points) and 16 s (144 k-points) on 16 vCPUs (AMD EPYC).", "r²SCAN relaxation, 2 runs (8 atoms, 256 k-points, spin-polarised): 17 s (7 steps) and 17 s (6 steps) on 16 vCPUs (AMD EPYC).", "r²SCAN single point with band energies (8 atoms, 400 k-points, bands at 172 k-points): 21 s on 4 vCPUs (AMD EPYC).", "Together these used 28 vCPU-minutes."]}}